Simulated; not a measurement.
{"formula": "Na2HPO3·5H2O", "space_group": "Pmn2_1", "property": "large polarons", "method": {"name": "r²SCAN+rVV10, by Fröhlich's model and Feynman's solution of it, from the band masses, the Born charges and the vibrations at Γ, with the response to a field in r²SCAN", "program": "dft", "known_error": "In our tests on six simple semiconductors and halides, the electrons' coupling lay within 20% of the value that follows from measurements in five (listed by Devreese, arXiv:cond-mat/0004497) and was half of it in CuCl (whose measured phonon we took from memory), and holes, edges of d or f bands and compounds of Pb, Bi or Po weren't tested."}, "notes": ["Masses are in electron masses, at the polar phonons' energy from each band edge, and α is the Fröhlich coupling. The model leaves out short-range forces, which can trap a carrier whatever its α.", "Here k is in the reciprocal vectors of the cell that is given.", "The remaining notes are on the crystal's structure and ground state.", "The gap in r²SCAN+rVV10 is typically 20 to 30% too narrow, by our tests."], "values": {"electron_frohlich_coupling": 3.6, "electron_polaron_binding_meV": 231, "electron_polaron_mass_m_e": 1.8, "hole_frohlich_coupling": null, "hole_polaron_binding_meV": null, "hole_polaron_mass_m_e": null, "mean_longitudinal_polar_phonon_meV": 61}, "structure": {"cell": {"a": 7.061, "b": 6.401, "c": 8.981}, "sites": [["Na", "2a", 0, 0.0076, 0], ["Na", "2a", 0, 0.963, 0.424], ["H", "2a", 0, 0.3972, 0.4972], ["H", "4b", 0.1113, 0.6841, 0.1935], ["H", "4b", 0.1673, 0.9453, 0.7569], ["H", "4b", 0.2169, 0.3454, 0.8977], ["H", "4b", 0.208, 0.7137, 0.7969], ["H", "4b", 0.2517, 0.3651, 0.0683], ["P", "2a", 0, 0.3527, 0.6512], ["O", "2a", 0, 0.1162, 0.6669], ["O", "2a", 0, 0.776, 0.192], ["O", "4b", 0.1796, 0.4557, 0.7141], ["O", "4b", 0.2304, 0.8565, 0.8307], ["O", "4b", 0.2371, 0.2631, 0.9882]], "relaxed_in": "r²SCAN+rVV10", "starting_structure": "a measured one from the Crystallography Open Database"}, "ground_state": {"method": "r²SCAN+rVV10", "program": "dft", "energy_above_hull_meV_per_atom": 10, "magnetic_order": "none"}, "notes_on_the_results": {"notes": ["ε∞ is 2.14 and ε₀ is 4.41, and 1/ε∞ − 1/ε₀, as a mean over directions, is 0.240. The longitudinal polar modes that screen most lie between 17 and 141 meV. One mean stands for them only roughly.", "Electrons, at Γ: the conductivity mass is 0.80, and α uses ⟨√m⟩² = 0.81. Summed over the polar modes, α is 3.60, and with a mean phonon of 61 meV the length √(ħ/2mω) is 8.8 Å. The polaron is bound by 231 meV, and its mass is 1.8.", "Holes, at the zone-boundary point k = (0, 0.5, 0): their bands are flat in some direction, so they have no mass, and the model doesn't apply.", "The remaining notes are on the crystal's structure and ground state.", "Its volume ends 5% smaller than in the measured structure from which it began. The calculation leaves out thermal and zero-point expansion."]}, "run_times": {"this_property": ["r²SCAN+rVV10 finite-difference Γ-point phonons with their ground state (44 atoms, 24 k-points): 3.1 min on 16 vCPUs (AMD EPYC).", "r²SCAN DFPT permittivity and Born charges with their ground state (44 atoms, 24 k-points, further k-points of its own for the field's response): 19 s on 16 vCPUs (AMD EPYC).", "r²SCAN+rVV10 single point with band energies, 2 runs (44 atoms, 24 k-points, bands at 56 k-points): 18 to 36 s each on 16 vCPUs.", "Together these used 69 vCPU-minutes."]}}